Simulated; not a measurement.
{"formula": "Li2(BH4)(NH2)", "space_group": "R-3", "property": "effective masses", "method": {"name": "r²SCAN without spin–orbit coupling or phonons, as the bare bands' conductivity masses, averaged over each edge's carriers at 300 K", "program": "The DFT code and BoltzTraP2 26.3.1", "known_error": "We have no test on bands as narrow as its holes', whose masses depend strongly on the functional, and whose real carriers often hop as small polarons, while in our tests the electrons' masses of 12 semiconductors were 8% off HSE06's."}, "notes": ["A carrier's mass is the harmonic mean over directions.", "The distance to the next band is the least at one k-point, among the states within 0.1 eV of the edge.", "A density-of-states mass gives the effective density of states at 300 K, and can lie under the conductivity mass where a band isn't parabolic.", "Values are capped at 50 mₑ. A heavier mass is only rough, and the interpolation's noise can make it far too light.", "Coordinates of k are in the reciprocal axes of the conventional cell.", "The remaining notes are on the crystal's structure and ground state.", "The gap in r²SCAN is typically 20 to 30% too narrow, by our tests."], "structure": {"cell": {"a": 14.282, "c": 8.998}, "sites": [["Li", "18f", 0.0316, 0.1483, 0.0831], ["Li", "18f", 0.0455, 0.6045, 0.8872], ["B", "18f", 0.0094, 0.4198, 0.844], ["N", "18f", 0.0292, 0.1566, 0.8537], ["H", "18f", 0.0082, 0.7249, 0.8898], ["H", "18f", 0.0096, 0.5253, 0.2412], ["H", "18f", 0.0141, 0.7568, 0.4412], ["H", "18f", 0.0366, 0.1309, 0.7508], ["H", "18f", 0.0679, 0.4745, 0.946], ["H", "18f", 0.0892, 0.2357, 0.8526]], "relaxed_in": "r²SCAN", "starting_structure": "a calculated one from the Materials Project"}, "values": {"electron_mass_mₑ": 0.82, "electron_masses_by_direction_mₑ": {"in the ab plane": 0.77, "along c": 0.95}, "electron_density_of_states_mass_mₑ": 0.8, "effective_density_of_conduction_states_at_300_K_per_cm3": 1.8e+19, "conduction_bottom_at": "Γ", "distance_to_the_next_conduction_band_eV": 1.13, "hole_mass_mₑ": 27, "hole_masses_by_direction_mₑ": {"in the ab plane": 19, "along c": "over 50"}, "hole_density_of_states_mass_mₑ": 23, "effective_density_of_valence_states_at_300_K_per_cm3": 2.8e+21, "valence_top_at": "near k = (0.53, −0.47, 0.6)", "distance_to_the_next_valence_band_eV": 0.0}, "ground_state": {"method": "r²SCAN", "program": "dft", "energy_above_hull_meV_per_atom": 17, "magnetic_order": "none"}, "notes_on_the_results": {"notes": ["Holes, whose edge lies at a point near k = (0.53, −0.47, 0.6): 19.0 mₑ in the ab plane and 130 along c, with a harmonic mean of 26.6. Their density-of-states mass, with all bands and valleys, is 23.4 mₑ. At the edge's own wavevector, the next band lies 0.06 eV lower. Among the states within 0.1 eV of the edge, that vertical distance falls to zero."]}, "run_times": {"this_property": ["r²SCAN single point with band energies, 6 runs (60 atoms, 3×3×3 k-mesh): from 5 s (bands at 1 k-point) to 34 s (bands at 320 k-points) on 16 vCPUs (AMD EPYC), summing to 1.9 min.", "BoltzTraP2, band interpolation and Boltzmann transport (60 atoms, 7 bands, 250 irreducible k-points): 5 s on 4 vCPUs (AMD EPYC).", "Together these used 32 vCPU-minutes."]}}